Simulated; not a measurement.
{"formula": "Na2Tl3RhF9", "space_group": "P-3m1", "property": "band gap", "method": {"name": "HSE06, without phonons or spin–orbit coupling", "program": "dft", "known_error": "In our one test on a magnet of a 4d or 5d metal HSE06's gap was about 2 eV wider than the measured one, and in 44 magnetic insulators of 3d metals it missed by 0.7 eV on average."}, "notes": ["Whether the gap is direct is judged in the zone of the magnetic cell, which is twice as large as the crystal's primitive cell and folds its bands.", "Spin–orbit coupling, which is left out, may narrow or close this gap.", "In our tests on 202 insulators with thallium, it took 0.15 eV off the gap in the median, and up to 1.0.", "An atomic sphere holds only a third to three quarters of a 4d or 5d ion's spin.", "The remaining notes are on the crystal's structure and ground state.", "The magnetic orders were compared without spin–orbit coupling, which is strong on Rh, and can change which is lowest.", "r²SCAN can choose the wrong magnetic order, or give one to a crystal that really has none."], "caution": "The crystal's structure or ground state is in some doubt; see the notes after the results.", "values": {"band_gap_eV": 0.78, "gap_type": "indirect", "least_direct_gap_eV": 0.81, "band_gap_with_spin_orbit_eV": null, "sizes_of_the_largest_moments_within_atomic_spheres_μB": {"Rh": 0.57}}, "structure": {"cell": {"a": 6.089, "c": 7.43}, "sites": [["Na", "2d", "1/3", "2/3", 0.19], ["Tl", "1a", 0, 0, 0], ["Tl", "2d", "1/3", "2/3", 0.7484], ["Rh", "1b", 0, 0, 0.5], ["F", "3e", 0.5, 0, 0], ["F", "6i", 0.1483, 0.8517, 0.3489]], "relaxed_in": "r²SCAN", "starting_structure": "a calculated one from the Alexandria database"}, "ground_state": {"method": "r²SCAN", "program": "dft", "energy_above_hull_meV_per_atom": 62, "band_gap_eV": 0.12, "band_gap_with_spin_orbit_eV": 0.12, "magnetic_order": "antiferromagnetic"}, "notes_on_the_results": {"notes": ["HSE06 with spin–orbit coupling isn't set up here for magnets. The change that the coupling makes in r²SCAN would leave a gap of 0.78 eV, but what it does to this partly filled shell there needn't hold in HSE06.", "The remaining notes are on the crystal's structure and ground state.", "In its magnetic order, a distortion strains the crystal by up to 0.3% and shifts atoms by up to 0.08 Å, which is averaged out in the structure that is given.", "The ground state's band edges weren't searched for again with spin–orbit coupling, so its gap with that may be too wide."]}, "run_times": {"this_property": ["HSE06 single point with band energies, 5 runs (30 atoms, 24 k-points, spin-polarised): from 91 s (bands at 9 k-points) to 2.6 min (bands at 17 k-points) on 32 vCPUs (Intel Xeon), summing to 10 min.", "PBEsol+U single point, 6 runs (30 atoms, 9 k-points, spin-polarised): 10 to 29 s each on 4 vCPUs (Intel Xeon), summing to 2.4 min.", "PBEsol+U search for the lowest filling of the orbitals (30 atoms, 9 k-points, spin-polarised, light settings): 3.5 min on 4 vCPUs (Intel Xeon).", "Together these used 5.7 vCPU-hours."]}}